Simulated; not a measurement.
{"formula": "Na3LaEr2S6", "space_group": "C2/m", "property": "relaxed structure and formation energy", "method": {"name": "r²SCAN", "program": "our DFT code", "known_error": "On compounds of trivalent lanthanides with 4f in the core in our tests, it missed measured volumes by 1.5% and five formation enthalpies by 0.1 eV per atom on average. Its competing phases and elements may have used any of our builds. Put on one zero, their energies agreed within 0.13 meV per atom in nine of ten, but about one magnetic run in fifty ended in another state."}, "notes": ["A learned potential took the relaxation's first steps, and DFT finished it. No distortion of lower symmetry was looked for, except any that an order of spins or orbitals brings, so the crystal may be unstable against one.", "The hull is built from a list of measured and predicted phases of these elements, in the same method. Most of those were relaxed by a learned potential and then loosely by DFT, which in a few left the potential's cell as it was.", "A label such as Na1 counts that element's sites, in the structure's order.", "The formation energy is relative to bcc Na, double hcp La, hcp Er (taken without spin, though weak 5d moments would lower that metal by about 20 meV per atom in r²SCAN with 4f frozen) and orthorhombic S₈.", "Our list of phases has no other structure of this formula, so none was compared.", "Er is calculated as trivalent, with its 4f electrons held in the core, so their moment and levels are left out. Its PAW file is pslibrary's, regenerated with an added f projector that was set by agreement with VASP.", "Holding 4f in the core leaves false steps in formation energy from one lanthanide to the next. The energy above the hull mostly cancels these steps. A frozen 4f shell overstates the lanthanides' contraction. In our r²SCAN tests against measured cells, insulators' volumes were typically 2% too large with Pr or Nd and 1 to 2% too small with Dy to Tm, against 0.5% too large with Y, La or Lu.", "The gap in r²SCAN is usually too narrow, but the 4f levels that are left out, above all Pr's and Tb's, can really lie inside a wide gap, and make the real one narrower still."], "values": {"formation_energy_eV_per_atom": -2.135, "energy_above_hull_meV_per_atom": 10, "band_gap_eV": 2.83, "gap_is_direct": false, "least_direct_gap_eV": 3.08, "density_g_per_cm3": 4.37, "volume_Å3_per_atom": 23.28, "magnetic_order_without_4f_moments": "none", "dimensions_of_bonding": 3, "is_polar": false, "nearest_neighbours_Å": {"Er–S": 2.73, "Na–S": 2.85, "La–S": 2.86}, "neighbours": {"Na1": "6 S (2 at 2.85 and 4 at 2.98 Å) [NaS₆ octahedron, angles 85 to 95°]", "Na2": "6 S (2 at 2.86, 2 at 2.97 and 2 at 2.99 Å) [NaS₆ octahedron, angles 85 to 95°]", "La": "6 S (4 at 2.86 and 2 at 2.87 Å) [LaS₆ octahedron, angles 85 to 95°]", "Er": "6 S (4 at 2.73 and 2 at 2.74 Å) [ErS₆ octahedron, angles 85 to 92°]", "S1": "2 Er at 2.74 Å, 3 Na (1 at 2.85 and 2 at 2.97 Å) and 1 La at 2.87 Å", "S2": "2 Er at 2.73 Å, 3 Na (1 at 2.86, 1 at 2.98 and 1 at 2.99 Å) and 1 La at 2.86 Å"}, "lowest_mixture_of_other_formulas": [{"formula": "NaErS2", "space_group": "R-3m", "share_of_atoms": 0.667, "formation_energy_eV_per_atom": -2.153, "structure_is_from": "the Materials Project"}, {"formula": "NaLaS2", "space_group": "R-3m", "share_of_atoms": 0.333, "formation_energy_eV_per_atom": -2.131, "structure_is_from": "the Materials Project"}], "energy_above_that_mixture_meV_per_atom": 10}, "structure": {"cell": {"a": 6.981, "b": 12.093, "c": 7.017, "beta": 109.44}, "sites": [["Na", "2a", 0, 0, 0], ["Na", "4g", 0, 0.3337, 0], ["La", "2d", 0, 0.5, 0.5], ["Er", "4h", 0, 0.1668, 0.5], ["S", "4i", 0.2284, 0, 0.7305], ["S", "8j", 0.2507, 0.3258, 0.7286]], "relaxed_in": "r²SCAN", "before_relaxation": {"source": "a calculated one from the Alexandria database", "space_group": "C2/m", "cell": {"a": 7.004, "b": 12.133, "c": 7.076, "beta": 109.31}, "sites": [["Na", "2a", 0, 0, 0], ["Na", "4g", 0, 0.3334, 0], ["La", "2d", 0, 0.5, 0.5], ["Er", "4h", 0, 0.1668, 0.5], ["S", "4i", 0.2287, 0, 0.7287], ["S", "8j", 0.2496, 0.3263, 0.7269]]}}, "notes_on_the_results": {"notes": ["Through its 6 S, each Na shares edges with 6 Na, 2 La and 4 Er, and corners with 2 La and 4 Er. Through its 6 S, La shares edges with 6 Na and 6 Er, and corners with 6 Na. Through its 6 S, Er shares edges with 6 Na, 3 La and 3 Er, and corners with 6 Na.", "No moments survive from a start with parallel spins.", "The band gap is indirect, from Γ to the zone-boundary point k = (0, 1, 0). The least direct gap lies at the zone-boundary point k = (0.5, 0.5, −0.5). Here k is in the reciprocal axes of the conventional cell."]}, "run_times": {"relaxation_and_ground_state": ["The learned potential PET-OMat, first guess at the structure, which DFT may not use (12 atoms): 8 s on 4 vCPUs (AMD EPYC).", "Our DFT code, r²SCAN single point, 2 runs (12 atoms): 22 s (36 k-points, spin-polarised) and 28 s (135 k-points) on 4 vCPUs (Intel Xeon).", "Our DFT code, r²SCAN relaxation (12 atoms, 36 k-points, 5 steps): 24 s on 4 vCPUs (Intel Xeon).", "Our DFT code, r²SCAN single point with band energies (12 atoms, 36 k-points, bands at 65 k-points): 9 s on 16 vCPUs (Intel Xeon).", "Our DFT code, r²SCAN single point with band energies (12 atoms, 36 k-points, bands at 25 k-points): 22 s on 4 vCPUs (Intel Xeon).", "Together these used 9.3 vCPU-minutes."]}}